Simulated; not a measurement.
{"material": "amorphous Si₇₁Al₂₉ oxide", "family": "silicate, aluminate and oxynitride glasses", "design": {"Al": 29, "Mg": 0, "Sr": 0, "La": 0, "Y": 0, "Sc": 0, "Ta": 0, "Ti": 0, "nitrogen": 0}, "nominal_atomic_percent": {"Si": 24.87, "Al": 10.16, "O": 64.97}, "method": "A learned potential (a NEP fitted to r²SCAN) cooled 16 melts of about 399 atoms from 3910 K at 7 K/ps in LAMMPS. Anions were kept from pairing in the melts, and any percentage of N in the name is of the anions. The densities and neighbours are the potential's, at 300 K, over the 16 that stayed amorphous. The mean coordination counts the anions around a cation, which lie within 2.4 Å of Al and 2.1 Å of Si. The neighbours are counted in the same way. The rest are means over small cells, which the potential quenched faster. r²SCAN in the DFT code relaxed the atoms without spin, in a cell whose volume the potential had set, and HSE06 was run on the result. A gap lies between a cell's highest filled and lowest empty levels at Γ, so tail and defect states count. The formation energy is from the elements' crystals and O₂ and N₂ molecules, with no correction. The quench is many orders of magnitude faster than any real melt's, and the glass has no hydrogen or pores, so a deposited film may be denser or lighter. This composition may crystallise or unmix when it is really melted.", "check_against_measurements": {"summary": "This method's density was compared with 56 measurements on bulk silicate, aluminate and oxynitride glasses, of which 23 were new after the potential's last refit. It was 4% low on average and 11% low at worst, in the only glass with Ta, and a change between two glasses was off by 3.7% (root mean square). Only one glass had Ti, and every one with nitrogen also had Mg, Sr, Sc, Y or La. The number density is the same quantity over the known mean mass, so it has the same errors. No deposited film was compared, and nor was any gap, formation energy or coordination number.", "properties": {"density": {"bar": "met", "least_change_taken_as_resolved": "8%"}, "number density": {"bar": "met", "least_change_taken_as_resolved": "8%"}}}, "density_g_per_cm3": {"mean": 2.32, "standard_error": 0.011}, "atoms_per_nm3": {"mean": 69.454, "standard_error": 0.338}, "mean_coordination": {"mean": 4.041, "standard_error": 0.006}, "formation_energy_ev_per_atom": {"mean": -2.949, "standard_error": 0.004}, "r2scan_gap_ev": {"mean": 4.833, "standard_error": 0.118}, "hse06_gap_ev": {"mean": 5.945, "standard_error": 0.119}, "each_glass_density_g_per_cm3": [2.254, 2.341, 2.347, 2.226, 2.334, 2.338, 2.284, 2.326, 2.415, 2.271, 2.342, 2.342, 2.317, 2.321, 2.308, 2.362], "neighbours": {"Al": {"O": {"number": 4.14, "distance_angstrom": 1.799}}, "Si": {"O": {"number": 4.0, "distance_angstrom": 1.627}}}, "small_cells": {"asked": 6, "relaxed": 6, "with_hse06": 6, "whose_relaxation_ended_early": 0, "with_crystalline_order": 0}, "run_times": ["a learned potential's quench at 7 K/ps in LAMMPS, 4 melts to a run, 4 runs (397 to 402 atoms): 3,166 to 5,035 s each on 4 vCPUs (AMD EPYC).", "a learned potential's quench of 6 small cells in LAMMPS (80 atoms): 166 s on 4 vCPUs (AMD EPYC).", "r²SCAN relaxation, 6 runs (80 atoms): 18 to 46 s each on 16 vCPUs (AMD EPYC).", "r²SCAN single point, 6 runs (80 atoms): 5 to 23 s each on 16 vCPUs (AMD EPYC, Intel Xeon).", "HSE06 single point, 6 runs (80 atoms): 12 to 44 s each on 16 vCPUs (AMD EPYC, Intel Xeon)."]}